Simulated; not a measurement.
{"formula": "AgIn2Sn", "space_group": "P4/mmm", "property": "relaxed structure and formation energy", "method": {"name": "r²SCAN", "program": "dft", "known_error": "On alloys and other crystals with few anions or none in our tests, it missed measured formation enthalpies by 0.05 eV per atom and volumes by 1.5% on average. Its competing phases and elements may have used any of our builds. Put on one zero, their energies agreed within 0.13 meV per atom in nine of ten, but about one magnetic run in fifty ended in another state."}, "notes": ["A learned potential took the relaxation's first steps, and DFT finished it. No distortion of lower symmetry was looked for, except any that an order of spins or orbitals brings, so the crystal may be unstable against one.", "The values with spin–orbit coupling rest on a further run, with no atom moved. All the others leave it out.", "The hull is built from a list of measured and predicted phases of these elements, in the same method. Most of those were relaxed by a learned potential and then loosely by DFT, which in a few left the potential's cell as it was.", "In our tests the cohesive energies of 22 transition metals missed by 0.4 eV per atom on average, and a compound carries its elements' errors in proportion.", "The states at the Fermi level are averaged over about 0.1 eV.", "The formation energy is relative to fcc Ag, tetragonal In and grey Sn.", "Our list of phases has no other structure of this formula, so none was compared.", "r²SCAN puts grey tin, the reference for Sn, about 0.1 eV per atom too far below white tin, the metal (against the real difference in Mehl et al., arXiv:2010.07168). So a metal's formation energy can be about 0.1 eV too high for each Sn atom, as our fit to measured intermetallics also finds, with a wide scatter. That changes its energy above the hull only where elemental Sn is a competing phase."], "values": {"formation_energy_eV_per_atom": 0.07, "energy_above_hull_meV_per_atom": 120, "cohesive_energy_eV_per_atom": 2.66, "band_gap_eV": 0.0, "states_at_fermi_level_per_eV_per_atom": 0.36, "unenhanced_sommerfeld_coefficient_mJ_per_K2_per_mol_of_atoms": 0.86, "density_g_per_cm3": 8.03, "volume_Å3_per_atom": 23.59, "magnetic_order": "none", "formation_energy_with_spin_orbit_eV_per_atom": 0.072, "band_gap_with_spin_orbit_eV": 0.0, "states_at_fermi_level_with_spin_orbit_per_eV_per_atom": 0.36, "dimensions_of_bonding": 3, "is_polar": false, "nearest_neighbours_Å": {"Ag–In": 3.02, "Sn–Sn": 3.24}, "neighbours": {"Ag": "8 In at 3.02 Å and 4 Ag at 3.24 Å [cuboctahedron]", "In": "4 Ag at 3.02 Å, 4 In at 3.24 Å and 4 Sn at 3.41 Å", "Sn": "4 Sn at 3.24 Å and 8 In at 3.41 Å [cuboctahedron]"}, "lowest_mixture_of_other_formulas": [{"formula": "AgIn2", "space_group": "Fm-3m", "share_of_atoms": 0.75, "formation_energy_eV_per_atom": -0.066, "structure_is_by_analogy": true}, {"formula": "Sn", "share_of_atoms": 0.25}], "energy_above_that_mixture_meV_per_atom": 120}, "structure": {"cell": {"a": 3.241, "c": 8.982}, "sites": [["Ag", "1a", 0, 0, 0], ["In", "2h", 0.5, 0.5, 0.2183], ["Sn", "1b", 0, 0, 0.5]], "relaxed_in": "r²SCAN", "before_relaxation": {"source": "a calculated one from the Alexandria database", "space_group": "P4/mmm", "cell": {"a": 3.316, "c": 8.88}, "sites": [["Ag", "1a", 0, 0, 0], ["In", "2h", 0.5, 0.5, 0.2215], ["Sn", "1b", 0, 0, 0.5]]}}, "notes_on_the_results": {"notes": ["The AgIn₂ in the mixture lies 19 meV per atom below a measured form, which is in space group I4/mcm (COD 1509415).", "No lower state came from starting with parallel or opposed spins."]}, "run_times": {"relaxation_and_ground_state": ["The learned potential PET-MAD, first guess at the structure, which DFT may not use (4 atoms): 12 s on 4 vCPUs (Intel Xeon).", "r²SCAN single point, 10 runs: from 5 s (4 atoms, 324 k-points, light settings) to 20 s (8 atoms, 200 k-points, spin-polarised, light settings) on 4 vCPUs (AMD EPYC), summing to 1.7 min.", "r²SCAN relaxation (4 atoms, 384 k-points, 6 steps): 10 s on 4 vCPUs (AMD EPYC).", "r²SCAN relaxation (4 atoms, 2,250 k-points, 8 steps): 17 s on 16 vCPUs (AMD EPYC).", "r²SCAN single point with band energies (4 atoms, 432 k-points, bands at 211 k-points): 12 s on 4 vCPUs (AMD EPYC).", "r²SCAN single point with density of states (4 atoms, 1,600 k-points): 18 s on 4 vCPUs (AMD EPYC).", "r²SCAN+SOC single point with density of states (4 atoms, 1,600 k-points): 19 s on 16 vCPUs (AMD EPYC).", "Together these used 20 vCPU-minutes."]}}